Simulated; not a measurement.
{"formula": "Cs3YNp2Se6", "space_group": "C2/m", "property": "effective masses", "method": {"name": "r²SCAN+rVV10 without spin–orbit coupling or phonons, as the bare bands' conductivity masses, averaged over each edge's carriers at 300 K", "program": "The DFT code and BoltzTraP2 26.3.1", "known_error": "We have no test on magnets or on f bands, whose masses depend strongly on the functional."}, "notes": ["A carrier's mass is the harmonic mean over directions.", "The distance to the next band is the least at one k-point, among the states within 0.1 eV of the edge.", "A density-of-states mass is that of one band with both spins which would hold as many carriers.", "The moments are held in their order, which a real crystal may have lost at 300 K. Another order, even of nearly the same energy, can halve or double a heavy mass.", "In reality an actinide's 5f bands are much changed by spin–orbit coupling and by correlation, which are left out, so the figures for any edge that is made of them are only a rough guide.", "Coordinates of k are in the reciprocal axes of the conventional cell.", "The remaining notes are on the crystal's structure and ground state.", "A partly filled 5f shell has several states in r²SCAN, and a calculation can end in one that is up to 0.1 eV per atom above the lowest, with another gap and another ranking of the magnetic orders.", "The ground state's moments on neptunium are the spins alone, without the orbital moments that spin–orbit coupling brings. The real moments on neptunium, and their order, may be quite different, or they may vanish.", "r²SCAN puts the filled 5f levels of neptunium too high and the empty ones too low, so the real gap may be much wider than r²SCAN's.", "With spin–orbit coupling a gap in r²SCAN+rVV10 is usually too narrow, so it needn't be nearer the real one than the gap without.", "r²SCAN+rVV10 can choose the wrong magnetic order, or give one to a crystal that really has none."], "caution": "Some of these results are doubtful; see the notes after them.", "structure": {"cell": {"a": 7.446, "b": 12.906, "c": 8.692, "beta": 106.71}, "sites": [["Cs", "2a", 0, 0, 0], ["Cs", "4g", 0, 0.3321, 0], ["Y", "2d", 0, 0.5, 0.5], ["Np", "4h", 0, 0.1663, 0.5], ["Se", "4i", 0.2361, 0, 0.6899], ["Se", "8j", 0.2264, 0.3367, 0.6891]], "relaxed_in": "r²SCAN+rVV10", "starting_structure": "a calculated one from the Alexandria database"}, "values": {"electron_mass_mₑ": 0.44, "electron_masses_by_direction_mₑ": {"along b": 0.34, "at 6° from the normal to the bc plane": 0.46, "at 6° from c": 0.62}, "electron_density_of_states_mass_mₑ": 0.72, "effective_density_of_conduction_states_at_300_K_per_cm3": 1.5e+19, "conduction_bottom_at": "zone-boundary point k = (0, 1, 0)", "distance_to_the_next_conduction_band_of_its_spin_eV": 0.37, "distance_to_the_conduction_bottom_of_the_other_spin_eV": 0.26, "hole_mass_mₑ": 1.4, "hole_masses_by_direction_mₑ": {"at 11° from a": 0.6, "at 11° from the normal to the ab plane": 3.8, "along b": 4.3}, "hole_density_of_states_mass_mₑ": 1.1, "effective_density_of_valence_states_at_300_K_per_cm3": 3e+19, "valence_top_at": "Γ", "distance_to_the_next_valence_band_of_its_spin_eV": 0.09, "distance_to_the_valence_top_of_the_other_spin_eV": 1.59}, "ground_state": {"method": "r²SCAN+rVV10", "program": "dft", "energy_above_hull_meV_per_atom": 2, "magnetic_order": "ferromagnetic"}, "notes_on_the_results": {"notes": ["HSE06 puts the conduction bottom at zone-boundary point k = (0.5, 0.5, −0.5), so the electrons' masses may differ from these.", "The gap of these bands, 0.71 eV, is well under HSE06's, 1.56, so their edges may be other states than the real ones, or have other shapes.", "The remaining notes are on the crystal's structure and ground state.", "The gap depends on the magnetic order: on the k-points of the final runs in r²SCAN+rVV10, an order with opposed spins at +4.3 meV per Np has a gap about 0.3 eV wider than the given order's."]}, "run_times": {"this_property": ["r²SCAN+rVV10 single point with band energies, 6 runs (12 atoms, 96 k-points, spin-polarised): from 6.0 min (bands at 55 k-points) to 11 min (bands at 320 k-points) on 16 vCPUs (Intel Xeon), summing to 46 min.", "BoltzTraP2, band interpolation and Boltzmann transport (12 atoms, 8 bands, 636 irreducible k-points): 25 s on 4 vCPUs (AMD EPYC).", "Together these used 12 vCPU-hours."]}}